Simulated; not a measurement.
{"material": "In on c-BN(001)", "family": "contacts to nitride semiconductors", "design": {"semiconductor": "c-BN", "face": "(001)", "contact": "In"}, "name": "In on c-BN(001)", "semiconductor": "c-BN", "semiconductor_face": "(001)", "contact": "In", "contact_structure": "body-centred tetragonal", "contact_space_group": "I4/mmm", "spin": "none, so any magnetic order is left out", "terminating_element": null, "segregated_element": null, "method": "Periodic cells of alternating semiconductor and contact, each with two interfaces and its own orientation of the contact, which takes the strain. The learned potential PET-MAD chose each cell's endings and arrangement. Our DFT code then relaxed all but the semiconductor's middle in r²SCAN (PAW, 480 eV). A barrier joins r²SCAN's Fermi level to the bulk's HSE06 band edges through the electrostatic potential in that middle, with spin–orbit coupling in the valence edge. It and the interface energy are means of the cell's two interfaces. The interface energy is against the bulk semiconductor and the strained contact, whose strain energy is the learned potential's, at the chemical potentials given, which are in the middle of any range that is left free, and against the pure element for any added atoms. That with no reservoir has each cell at the potentials that favour it least, of those that the two crystals allow. A relaxation has settled once its forces are under 0.12 eV/Å and the next step promises under 0.03 eV, or once they are under 0.35 eV/Å and two steps have gained under 0.03 eV.", "check_against_measurements": {"summary": "This method failed its comparison with measurements on such contacts. Against published electron barriers of 13 contacts on GaN and AlN, it was 1.16 eV off (root mean square), though studies of n-type and p-type layers differ by more than that among themselves. Within one study, the difference between two contacts was 1.00 eV off, which is worse than the 0.42 eV of predicting none. AlGaN₂, BN, most compounds and interface energies are unchecked. That comparison came before the search was made to favour stoichiometric faces, and a rerun of most of its cases was still worse than predicting none. The calculated gaps of GaN and AlN are 3.15 and 5.61 eV, against a measured 3.43 (Liu et al., MRS Proceedings) and 6.02 (Physical Review B 82, 075208, 2010). So these values are this method's, and aren't known to be a real contact's.", "properties": {}}, "notes": ["every interface is clean and at 0 K; the search lets the outer 3 to 4 Å of each crystal mix, which for a reactive metal can take up most or all of the contact, as that may be only 11 Å thick", "the search is short and can miss the lowest arrangement, and the barriers have no image lowering or band bending", "the k-mesh is shifted to leave out the zone's centre, so states at a band's very edge aren't sampled; a negative barrier means that the Fermi level lies in the band, and its size is rough", "VASP supplied the band edges' small steps from the k-mesh to the true extrema, and the spin–orbit shift", "in choosing the cells, any more or less N than a stoichiometric face has was priced at whichever end of the semiconductor's range of chemical potentials favours it least"], "caution": "Some of these results are doubtful; see the notes after them.", "electron_barrier_eV": 3.18, "hole_barrier_eV": 2.6, "hse06_band_gap_eV": 5.78, "interface_energy_J_per_m2": 4.66, "interface_energy_with_no_reservoir_J_per_m2": 4.77, "values_are": "means over the cells", "cells_without_a_result": 0, "barrier_standard_error_eV": 0.56, "barrier_standard_error_is": "from these cells' scatter", "chemical_potentials_against_the_elements_eV": {"B": -1.32, "N": -1.32, "In": 0.0}, "cells": [{"contact_face": "(001)", "contact_strains_percent": [-0.3, -0.3], "area_angstrom2": 52.2, "formula": "B72In28N72", "electron_barrier_eV": 2.62, "hole_barrier_eV": 3.17, "interface_energy_J_per_m2": 4.68, "k_mesh": [4, 4, 1], "largest_force_eV_per_angstrom": 0.093, "relaxation_settled": true, "thickest_mixed_layer_angstrom": 0.0, "contact_atoms": 28, "contact_atoms_over_3.6_angstrom_from_the_semiconductors": 20, "structure_from_the_learned_potential": {"lattice_angstrom": [[5.11, 5.11, 0.0], [-5.11, 5.11, 0.0], [-0.881, -1.985, 31.518]], "species": ["In", "In", "In", "In", "In", "In", "In", "In", "In", "N", "N", "N", "N", "B", "B", "B", "B", "B", "B", "B", "B", "N", "N", "N", "N", "N", "N", "N", "N", "B", "B", "B", "B", "B", "B", "B", "B", "N", "N", "N", "N", "N", "N", "N", "N", "B", "B", "B", "B", "B", "B", "B", "B", "N", "N", "N", "N", "N", "N", "N", "N", "B", "B", "B", "B", "B", "B", "B", "B", "N", "N", "N", "N", "N", "N", "N", "N", "B", "B", "B", "B", "B", "B", "B", "B", "N", "N", "N", "N", "N", "N", "N", "N", "B", "B", "B", "B", "B", "B", "B", "B", "N", "N", "N", "N", "N", "N", "N", "N", "B", "B", "B", "B", "B", "B", "B", "B", "N", "N", "N", "N", "N", "N", "N", "N", "B", "B", "B", "B", "B", "B", "B", "B", "N", "N", "N", "N", "N", "N", "N", "N", "B", "B", "B", "B", "B", "B", "B", "B", "N", "N", "N", "N", "In", "In", "In", "In", "In", "In", "In", "In", "In", "In", "In", "In", "In", "In", "In", "In", "In", "In", "In"], "cartesian_positions_angstrom": [[1.998, 7.608, -12.368], [-0.434, 1.219, -12.031], [0.609, 4.389, -12.055], [-2.562, 5.621, -11.867], [-1.474, 8.529, -11.718], [-1.423, 3.793, -9.811], [0.368, 6.947, -9.958], [2.051, 4.402, -9.301], [0.394, 0.655, -9.231], [-1.259, 2.419, -8.183], [1.307, 2.532, -8.14], [1.242, 7.67, -8.125], [-1.278, 5.262, -8.095], [2.577, 7.562, -7.418], [-0.043, 2.559, -7.336], [2.958, 5.07, -7.098], [-2.301, 5.128, -7.1], [-0.261, 5.143, -7.095], [2.252, 2.517, -7.094], [4.712, 5.101, -7.099], [0.299, 7.684, -7.099], [-2.562, 3.854, -6.358], [0.008, 3.857, -6.348], [2.568, 6.361, -6.342], [2.578, 3.775, -6.326], [-2.576, 6.379, -6.308], [-0.003, 6.409, -6.323], [-0.018, 8.919, -6.323], [-0.034, 1.288, -6.302], [-3.806, 3.851, -5.419], [-1.288, 3.832, -5.405], [1.314, 6.368, -5.422], [1.265, 3.839, -5.415], [-1.289, 1.295, -5.399], [1.223, 1.259, -5.399], [-1.274, 8.902, -5.377], [-1.284, 6.413, -5.368], [1.292, 7.666, -4.531], [1.268, 2.553, -4.519], [1.279, 5.103, -4.523], [-3.842, 5.105, -4.508], [-1.28, 5.123, -4.521], [3.823, 5.102, -4.51], [-1.282, 2.564, -4.514], [-1.274, 7.653, -4.491], [5.101, 5.105, -3.6], [-0.002, 2.563, -3.606], [-2.554, 2.562, -3.606], [-2.555, 5.114, -3.6], [2.548, 2.551, -3.596], [2.552, 5.107, -3.599], [-0.006, 5.112, -3.603], [0.013, 7.66, -3.599], [0.0, 1.278, -2.71], [0.0, 3.832, -2.71], [-2.555, 3.832, -2.71], [-2.555, 6.387, -2.71], [2.555, 3.832, -2.71], [2.555, 6.387, -2.71], [0.0, 6.387, -2.71], [0.0, 8.942, -2.71], [-3.832, 3.832, -1.807], [1.278, 1.278, -1.807], [3.832, 6.387, -1.807], [-1.278, 3.832, -1.807], [-1.278, 6.387, -1.807], [3.832, 3.832, -1.807], [1.278, 3.832, -1.807], [1.278, 6.387, -1.807], [-3.832, 5.11, -0.903], [1.278, 2.555, -0.903], [-1.278, 2.555, -0.903], [-1.278, 5.11, -0.903], [-1.278, 7.665, -0.903], [3.832, 5.11, -0.903], [1.278, 5.11, -0.903], [1.278, 7.665, -0.903], [-2.555, 2.555, 0.0], [-2.555, 5.11, 0.0], [5.11, 5.11, 0.0], [0.0, 2.555, 0.0], [0.0, 5.11, 0.0], [0.0, 7.665, 0.0], [2.555, 2.555, 0.0], [2.555, 5.11, 0.0], [-2.555, 3.832, 0.903], [-2.555, 6.387, 0.903], [0.0, 1.278, 0.903], [0.0, 3.832, 0.903], [0.0, 6.387, 0.903], [0.0, 8.942, 0.903], [2.555, 3.832, 0.903], [2.555, 6.387, 0.903], [3.832, 6.387, 1.807], [-1.278, 3.832, 1.807], [-3.832, 3.832, 1.807], [1.278, 1.278, 1.807], [1.278, 3.832, 1.807], [1.278, 6.387, 1.807], [-1.278, 6.387, 1.807], [3.832, 3.832, 1.807], [-1.278, 2.555, 2.71], [-1.278, 5.11, 2.71], [-3.832, 5.11, 2.71], [1.278, 2.555, 2.71], [1.278, 5.11, 2.71], [1.278, 7.665, 2.71], [-1.278, 7.665, 2.71], [3.832, 5.11, 2.71], [5.109, 5.111, 3.602], [0.008, 2.558, 3.601], [2.546, 7.673, 3.608], [-2.562, 5.11, 3.61], [2.559, 2.545, 3.601], [2.56, 5.124, 3.602], [0.007, 5.103, 3.597], [-0.001, 7.662, 3.602], [2.57, 3.835, 4.492], [-2.562, 3.829, 4.512], [0.002, 6.378, 4.509], [0.005, 3.826, 4.505], [-0.009, 8.941, 4.513], [0.005, 1.286, 4.519], [-2.566, 6.38, 4.521], [2.55, 6.408, 4.523], [3.813, 3.824, 5.364], [1.316, 3.84, 5.375], [-1.266, 6.338, 5.394], [1.283, 8.934, 5.406], [-1.294, 3.832, 5.399], [-1.262, 1.322, 5.415], [-3.845, 6.382, 5.417], [1.26, 6.418, 5.419], [-1.286, 5.089, 6.308], [3.802, 5.112, 6.316], [1.293, 5.096, 6.323], [-1.276, 7.65, 6.303], [1.336, 2.583, 6.32], [-1.251, 2.574, 6.335], [-3.87, 5.125, 6.354], [1.253, 7.662, 6.357], [2.525, 5.416, 7.097], [0.008, 4.716, 7.098], [-0.043, 9.97, 7.1], [-2.519, 7.369, 7.099], [-0.024, 7.923, 7.098], [0.041, 2.963, 7.096], [-2.564, 5.07, 7.341], [-2.446, 2.586, 7.412], [-0.156, 8.948, 8.097], [2.549, 6.359, 8.121], [-2.54, 6.41, 8.144], [-2.426, 3.854, 8.181], [-0.639, 5.508, 9.233], [0.711, 2.079, 9.29], [3.368, 5.412, 9.886], [1.326, 8.707, 9.812], [1.685, 3.688, 11.665], [-0.621, 7.52, 11.794], [0.763, 0.59, 12.018], [-1.306, 4.516, 12.024], [2.469, 6.937, 12.317], [3.674, 4.426, 14.148], [-2.333, 6.447, 14.536], [-3.62, 3.567, 14.735], [0.634, 5.458, 14.398], [-0.275, 2.432, 14.428], [2.862, 6.623, 16.744], [1.781, 3.508, 16.818], [0.705, 0.477, 17.155], [-0.362, 7.546, 17.153], [-1.361, 4.534, 17.295]]}, "structure_relaxed_in_r2scan": {"lattice_angstrom": [[5.11, 5.11, 0.0], [-5.11, 5.11, 0.0], [-0.914, -2.486, 32.036]], "species": ["In", "In", "In", "In", "In", "In", "In", "In", "In", "N", "N", "N", "N", "B", "B", "B", "B", "B", "B", "B", "B", "N", "N", "N", "N", "N", "N", "N", "N", "B", "B", "B", "B", "B", "B", "B", "B", "N", "N", "N", "N", "N", "N", "N", "N", "B", "B", "B", "B", "B", "B", "B", "B", "N", "N", "N", "N", "N", "N", "N", "N", "B", "B", "B", "B", "B", "B", "B", "B", "N", "N", "N", "N", "N", "N", "N", "N", "B", "B", "B", "B", "B", "B", "B", "B", "N", "N", "N", "N", "N", "N", "N", "N", "B", "B", "B", "B", "B", "B", "B", "B", "N", "N", "N", "N", "N", "N", "N", "N", "B", "B", "B", "B", "B", "B", "B", "B", "N", "N", "N", "N", "N", "N", "N", "N", "B", "B", "B", "B", "B", "B", "B", "B", "N", "N", "N", "N", "N", "N", "N", "N", "B", "B", "B", "B", "B", "B", "B", "B", "N", "N", "N", "N", "In", "In", "In", "In", "In", "In", "In", "In", "In", "In", "In", "In", "In", "In", "In", "In", "In", "In", "In"], "cartesian_positions_angstrom": [[2.001, 7.896, -12.329], [-0.432, 1.366, -12.005], [0.647, 4.514, -12.084], [-2.562, 5.844, -11.764], [-1.404, 8.66, -11.641], [-1.433, 3.804, -9.807], [0.404, 6.928, -9.959], [2.058, 4.412, -9.285], [0.418, 0.672, -9.226], [-1.245, 2.429, -8.197], [1.318, 2.549, -8.141], [1.247, 7.67, -8.121], [-1.28, 5.299, -8.092], [2.592, 7.553, -7.426], [-0.035, 2.557, -7.342], [2.956, 5.072, -7.156], [-2.325, 5.137, -7.116], [-0.243, 5.152, -7.118], [2.254, 2.53, -7.093], [4.743, 5.101, -7.142], [0.312, 7.683, -7.091], [-2.549, 3.864, -6.353], [0.002, 3.869, -6.354], [2.573, 6.358, -6.344], [2.584, 3.786, -6.323], [-2.579, 6.392, -6.305], [0.014, 6.405, -6.312], [-0.015, 8.923, -6.325], [-0.019, 1.286, -6.306], [-3.802, 3.848, -5.437], [-1.284, 3.829, -5.427], [1.327, 6.368, -5.428], [1.262, 3.847, -5.431], [-1.28, 1.297, -5.427], [1.225, 1.264, -5.408], [-1.271, 8.904, -5.398], [-1.278, 6.408, -5.377], [1.294, 7.665, -4.527], [1.264, 2.56, -4.517], [1.287, 5.106, -4.521], [-3.838, 5.107, -4.515], [-1.276, 5.116, -4.51], [3.832, 5.102, -4.511], [-1.284, 2.566, -4.514], [-1.276, 7.656, -4.493], [5.105, 5.106, -3.613], [-0.007, 2.56, -3.614], [-2.554, 2.559, -3.614], [-2.558, 5.11, -3.61], [2.546, 2.555, -3.605], [2.563, 5.107, -3.613], [0.006, 5.11, -3.612], [0.013, 7.663, -3.609], [0.0, 1.278, -2.71], [0.0, 3.832, -2.71], [-2.555, 3.832, -2.71], [-2.555, 6.387, -2.71], [2.555, 3.832, -2.71], [2.555, 6.387, -2.71], [0.0, 6.387, -2.71], [0.0, 8.942, -2.71], [-3.832, 3.832, -1.807], [1.278, 1.278, -1.807], [3.832, 6.387, -1.807], [-1.278, 3.832, -1.807], [-1.278, 6.387, -1.807], [3.832, 3.832, -1.807], [1.278, 3.832, -1.807], [1.278, 6.387, -1.807], [-3.832, 5.11, -0.903], [1.278, 2.555, -0.903], [-1.278, 2.555, -0.903], [-1.278, 5.11, -0.903], [-1.278, 7.665, -0.903], [3.832, 5.11, -0.903], [1.278, 5.11, -0.903], [1.278, 7.665, -0.903], [-2.555, 2.555, 0.0], [-2.555, 5.11, 0.0], [5.11, 5.11, 0.0], [0.0, 2.555, 0.0], [0.0, 5.11, 0.0], [0.0, 7.665, 0.0], [2.555, 2.555, 0.0], [2.555, 5.11, 0.0], [-2.555, 3.832, 0.903], [-2.555, 6.387, 0.903], [0.0, 1.278, 0.903], [0.0, 3.832, 0.903], [0.0, 6.387, 0.903], [0.0, 8.942, 0.903], [2.555, 3.832, 0.903], [2.555, 6.387, 0.903], [3.832, 6.387, 1.807], [-1.278, 3.832, 1.807], [-3.832, 3.832, 1.807], [1.278, 1.278, 1.807], [1.278, 3.832, 1.807], [1.278, 6.387, 1.807], [-1.278, 6.387, 1.807], [3.832, 3.832, 1.807], [-1.278, 2.555, 2.71], [-1.278, 5.11, 2.71], [-3.832, 5.11, 2.71], [1.278, 2.555, 2.71], [1.278, 5.11, 2.71], [1.278, 7.665, 2.71], [-1.278, 7.665, 2.71], [3.832, 5.11, 2.71], [5.11, 5.113, 3.611], [0.003, 2.562, 3.612], [2.551, 7.668, 3.614], [-2.56, 5.104, 3.613], [2.555, 2.544, 3.605], [2.557, 5.123, 3.609], [0.004, 5.102, 3.612], [-0.0, 7.662, 3.61], [2.564, 3.834, 4.491], [-2.566, 3.828, 4.514], [0.004, 6.381, 4.513], [0.007, 3.831, 4.51], [-0.007, 8.942, 4.512], [0.004, 1.285, 4.518], [-2.558, 6.374, 4.518], [2.553, 6.405, 4.525], [3.81, 3.831, 5.378], [1.316, 3.834, 5.397], [-1.262, 6.334, 5.408], [1.281, 8.934, 5.426], [-1.298, 3.828, 5.427], [-1.26, 1.328, 5.425], [-3.847, 6.373, 5.429], [1.261, 6.416, 5.438], [-1.283, 5.09, 6.308], [3.814, 5.125, 6.309], [1.298, 5.093, 6.325], [-1.281, 7.64, 6.307], [1.326, 2.582, 6.32], [-1.252, 2.573, 6.339], [-3.867, 5.11, 6.35], [1.249, 7.669, 6.354], [2.538, 5.419, 7.092], [0.011, 4.737, 7.138], [-0.04, 9.982, 7.114], [-2.531, 7.362, 7.093], [-0.026, 7.898, 7.114], [0.038, 2.946, 7.158], [-2.558, 5.075, 7.344], [-2.435, 2.589, 7.43], [-0.186, 8.947, 8.093], [2.555, 6.352, 8.127], [-2.552, 6.424, 8.14], [-2.426, 3.862, 8.197], [-0.66, 5.54, 9.22], [0.657, 2.031, 9.251], [3.31, 5.455, 9.94], [1.311, 8.754, 9.805], [1.517, 3.692, 11.571], [-0.771, 7.561, 11.7], [0.675, 0.612, 12.037], [-1.404, 4.56, 11.995], [2.282, 6.956, 12.325], [3.642, 4.271, 14.219], [-2.354, 6.26, 14.777], [-3.61, 3.373, 15.046], [0.63, 5.334, 14.588], [-0.392, 2.281, 14.597], [2.774, 6.367, 17.124], [1.67, 3.308, 17.063], [0.664, 0.204, 17.434], [-0.419, 7.358, 17.522], [-1.427, 4.293, 17.791]]}}, {"contact_face": "(100)", "contact_strains_percent": [0.2, -6.3], "area_angstrom2": 45.7, "formula": "B64In27N63", "electron_barrier_eV": 3.75, "hole_barrier_eV": 2.04, "interface_energy_J_per_m2": 4.63, "rough_electron_barriers_at_the_semiconductors_upper_and_lower_faces_from_the_field_in_its_middle_eV": [3.69, 3.8], "k_mesh": [6, 4, 1], "largest_force_eV_per_angstrom": 0.118, "relaxation_settled": true, "thickest_mixed_layer_angstrom": 0.0, "contact_atoms": 27, "contact_atoms_over_3.6_angstrom_from_the_semiconductors": 19, "structure_from_the_learned_potential": {"lattice_angstrom": [[2.555, 5.11, 0.0], [-7.665, 2.555, 0.0], [2.308, -3.377, 32.46]], "species": ["In", "In", "In", "In", "In", "In", "In", "In", "B", "B", "B", "B", "N", "N", "N", "N", "N", "N", "N", "B", "B", "B", "B", "B", "B", "B", "N", "N", "N", "N", "N", "N", "N", "B", "B", "B", "B", "B", "B", "B", "N", "N", "N", "N", "N", "N", "N", "B", "B", "B", "B", "B", "B", "B", "N", "N", "N", "N", "N", "N", "N", "B", "B", "B", "B", "B", "B", "B", "N", "N", "N", "N", "N", "N", "N", "B", "B", "B", "B", "B", "B", "B", "N", "N", "N", "N", "N", "N", "N", "B", "B", "B", "B", "B", "B", "B", "N", "N", "N", "N", "N", "N", "N", "B", "B", "B", "B", "B", "B", "B", "N", "N", "N", "N", "N", "N", "N", "B", "B", "B", "B", "B", "B", "B", "N", "N", "N", "N", "N", "N", "N", "B", "B", "B", "B", "In", "In", "In", "In", "In", "In", "In", "In", "In", "In", "In", "In", "In", "In", "In", "In", "In", "In", "In"], "cartesian_positions_angstrom": [[-0.652, 4.74, -11.801], [-6.456, 4.629, -11.395], [-4.441, 2.343, -10.962], [-5.406, 7.197, -10.104], [-1.431, 2.415, -9.702], [-3.226, 4.924, -9.555], [-0.168, 5.108, -8.175], [-6.282, 2.611, -7.791], [-2.958, 5.09, -7.0], [-2.131, 2.553, -6.955], [-0.411, 2.547, -6.912], [-4.69, 5.104, -6.896], [-2.565, 1.345, -6.312], [0.001, 3.802, -6.321], [-2.559, 3.816, -6.31], [-2.583, 6.315, -6.3], [-5.08, 6.349, -6.308], [-5.133, 3.874, -6.292], [0.029, 1.325, -6.304], [-3.847, 1.289, -5.478], [1.29, 3.84, -5.48], [-1.261, 1.226, -5.439], [-6.392, 3.877, -5.415], [-3.857, 3.775, -5.4], [-1.251, 3.88, -5.387], [-3.831, 6.407, -5.382], [-1.264, 5.13, -4.512], [1.281, 5.102, -4.521], [-3.854, 2.536, -4.506], [-6.393, 2.573, -4.498], [-1.279, 2.566, -4.504], [1.286, 2.57, -4.499], [-3.836, 5.094, -4.495], [2.554, 5.114, -3.602], [0.012, 2.559, -3.609], [-5.116, 2.556, -3.597], [-5.114, 5.11, -3.598], [0.003, 5.111, -3.61], [-2.558, 2.55, -3.611], [-2.556, 5.106, -3.607], [0.0, 1.278, -2.71], [0.0, 3.832, -2.71], [-5.11, 3.832, -2.71], [-5.11, 6.387, -2.71], [-2.555, 1.278, -2.71], [-2.555, 3.832, -2.71], [-2.555, 6.387, -2.71], [-3.832, 6.387, -1.807], [-6.387, 3.832, -1.807], [-1.278, 6.387, -1.807], [-3.832, 3.832, -1.807], [1.278, 3.832, -1.807], [-1.278, 1.278, -1.807], [-1.278, 3.832, -1.807], [-6.387, 2.555, -0.903], [-6.387, 5.11, -0.903], [-3.832, 2.555, -0.903], [-3.832, 5.11, -0.903], [1.278, 5.11, -0.903], [-1.278, 2.555, -0.903], [-1.278, 5.11, -0.903], [-2.555, 5.11, 0.0], [-5.11, 2.555, 0.0], [0.0, 5.11, 0.0], [-2.555, 2.555, 0.0], [-5.11, 5.11, 0.0], [0.0, 0.0, 0.0], [0.0, 2.555, 0.0], [-2.555, 6.387, 0.903], [-5.11, 3.832, 0.903], [-2.555, 1.278, 0.903], [-2.555, 3.832, 0.903], [-5.11, 6.387, 0.903], [0.0, 1.278, 0.903], [0.0, 3.832, 0.903], [-1.278, 3.832, 1.807], [-1.278, 6.387, 1.807], [1.278, 3.832, 1.807], [-1.278, 1.278, 1.807], [-3.832, 3.832, 1.807], [-3.832, 6.387, 1.807], [-6.387, 3.832, 1.807], [-1.278, 5.11, 2.71], [-3.832, 2.555, 2.71], [1.278, 5.11, 2.71], [-1.278, 2.555, 2.71], [-3.832, 5.11, 2.71], [-6.387, 2.555, 2.71], [-6.387, 5.11, 2.71], [0.002, 2.557, 3.612], [-0.003, 5.104, 3.609], [-5.109, 5.11, 3.609], [0.0, 0.0, 3.608], [-2.555, 2.557, 3.604], [-2.552, 5.107, 3.612], [-5.109, 2.555, 3.611], [-5.11, 3.834, 4.511], [-2.554, 3.824, 4.52], [-0.002, 3.834, 4.52], [-2.55, 6.383, 4.515], [-0.0, 1.276, 4.519], [-5.106, 6.387, 4.52], [-2.551, 1.28, 4.518], [-6.381, 3.833, 5.399], [1.273, 3.829, 5.409], [-3.819, 6.391, 5.407], [-1.276, 3.821, 5.415], [-3.835, 3.826, 5.413], [-1.274, 1.284, 5.423], [-3.832, 1.286, 5.412], [-6.372, 2.567, 6.304], [1.266, 2.541, 6.306], [1.285, 5.107, 6.31], [-3.835, 5.114, 6.305], [-1.28, 5.112, 6.31], [-1.278, 2.563, 6.333], [-3.834, 2.542, 6.323], [-5.154, 5.092, 7.187], [-7.612, 2.573, 7.196], [-2.509, 5.119, 7.233], [-0.043, 5.1, 7.237], [-5.109, 2.56, 7.262], [-2.56, 2.552, 7.262], [0.002, 2.559, 7.265], [-5.074, 3.843, 8.1], [-2.596, 3.832, 8.104], [-2.624, 6.404, 8.111], [0.07, 3.826, 8.105], [-5.1, 6.392, 8.102], [-0.032, 1.276, 8.103], [-2.511, 1.278, 8.12], [-3.836, 4.252, 8.729], [-1.266, 0.856, 8.724], [-3.835, 5.971, 8.768], [1.289, 4.22, 8.815], [-6.391, 3.93, 9.978], [-1.321, 3.634, 9.982], [-3.801, 1.418, 10.003], [1.319, 4.102, 11.416], [-3.494, 6.796, 11.946], [-3.548, 3.82, 12.367], [-1.286, 1.793, 12.571], [0.194, 4.043, 14.277], [-1.651, 6.371, 14.37], [-6.142, 3.882, 14.139], [-2.924, 3.801, 15.762], [-4.631, 6.36, 15.768], [-1.154, 1.352, 16.052], [-5.851, 3.846, 17.427], [0.082, 3.875, 17.729], [-1.648, 6.421, 17.702], [-1.24, 1.301, 19.342], [-2.841, 3.865, 19.232], [-4.63, 6.388, 19.151]]}, "structure_relaxed_in_r2scan": {"lattice_angstrom": [[2.555, 5.11, 0.0], [-7.665, 2.555, 0.0], [2.518, -3.572, 32.836]], "species": ["In", "In", "In", "In", "In", "In", "In", "In", "B", "B", "B", "B", "N", "N", "N", "N", "N", "N", "N", "B", "B", "B", "B", "B", "B", "B", "N", "N", "N", "N", "N", "N", "N", "B", "B", "B", "B", "B", "B", "B", "N", "N", "N", "N", "N", "N", "N", "B", "B", "B", "B", "B", "B", "B", "N", "N", "N", "N", "N", "N", "N", "B", "B", "B", "B", "B", "B", "B", "N", "N", "N", "N", "N", "N", "N", "B", "B", "B", "B", "B", "B", "B", "N", "N", "N", "N", "N", "N", "N", "B", "B", "B", "B", "B", "B", "B", "N", "N", "N", "N", "N", "N", "N", "B", "B", "B", "B", "B", "B", "B", "N", "N", "N", "N", "N", "N", "N", "B", "B", "B", "B", "B", "B", "B", "N", "N", "N", "N", "N", "N", "N", "B", "B", "B", "B", "In", "In", "In", "In", "In", "In", "In", "In", "In", "In", "In", "In", "In", "In", "In", "In", "In", "In", "In"], "cartesian_positions_angstrom": [[-0.369, 4.294, -12.355], [-5.919, 4.061, -10.599], [-4.512, 1.708, -11.794], [-5.857, 7.027, -9.991], [-1.752, 2.252, -10.489], [-2.98, 4.918, -9.592], [-0.29, 5.164, -8.116], [-6.371, 2.588, -7.798], [-2.875, 5.108, -7.073], [-2.133, 2.575, -6.927], [-0.416, 2.557, -6.894], [-4.68, 5.1, -6.897], [-2.579, 1.36, -6.326], [0.02, 3.805, -6.34], [-2.579, 3.826, -6.323], [-2.581, 6.326, -6.31], [-5.08, 6.341, -6.336], [-5.134, 3.878, -6.322], [0.028, 1.333, -6.326], [-3.859, 1.3, -5.467], [1.302, 3.835, -5.477], [-1.267, 1.218, -5.442], [-6.389, 3.882, -5.422], [-3.863, 3.783, -5.401], [-1.252, 3.87, -5.392], [-3.82, 6.402, -5.393], [-1.268, 5.121, -4.524], [1.284, 5.099, -4.534], [-3.85, 2.545, -4.511], [-6.389, 2.568, -4.515], [-1.279, 2.559, -4.502], [1.28, 2.572, -4.507], [-3.831, 5.096, -4.488], [2.559, 5.112, -3.617], [0.004, 2.56, -3.609], [-5.119, 2.558, -3.608], [-5.112, 5.112, -3.606], [0.005, 5.111, -3.619], [-2.554, 2.552, -3.609], [-2.556, 5.108, -3.608], [0.0, 1.278, -2.71], [0.0, 3.832, -2.71], [-5.11, 3.832, -2.71], [-5.11, 6.387, -2.71], [-2.555, 1.278, -2.71], [-2.555, 3.832, -2.71], [-2.555, 6.387, -2.71], [-3.832, 6.387, -1.807], [-6.387, 3.832, -1.807], [-1.278, 6.387, -1.807], [-3.832, 3.832, -1.807], [1.278, 3.832, -1.807], [-1.278, 1.278, -1.807], [-1.278, 3.832, -1.807], [-6.387, 2.555, -0.903], [-6.387, 5.11, -0.903], [-3.832, 2.555, -0.903], [-3.832, 5.11, -0.903], [1.278, 5.11, -0.903], [-1.278, 2.555, -0.903], [-1.278, 5.11, -0.903], [-2.555, 5.11, 0.0], [-5.11, 2.555, 0.0], [0.0, 5.11, 0.0], [-2.555, 2.555, 0.0], [-5.11, 5.11, 0.0], [0.0, 0.0, 0.0], [0.0, 2.555, 0.0], [-2.555, 6.387, 0.903], [-5.11, 3.832, 0.903], [-2.555, 1.278, 0.903], [-2.555, 3.832, 0.903], [-5.11, 6.387, 0.903], [0.0, 1.278, 0.903], [0.0, 3.832, 0.903], [-1.278, 3.832, 1.807], [-1.278, 6.387, 1.807], [1.278, 3.832, 1.807], [-1.278, 1.278, 1.807], [-3.832, 3.832, 1.807], [-3.832, 6.387, 1.807], [-6.387, 3.832, 1.807], [-1.278, 5.11, 2.71], [-3.832, 2.555, 2.71], [1.278, 5.11, 2.71], [-1.278, 2.555, 2.71], [-3.832, 5.11, 2.71], [-6.387, 2.555, 2.71], [-6.387, 5.11, 2.71], [-0.001, 2.557, 3.61], [-0.002, 5.112, 3.614], [-5.109, 5.11, 3.611], [-0.001, 0.004, 3.61], [-2.555, 2.554, 3.612], [-2.554, 5.111, 3.613], [-5.109, 2.552, 3.608], [-5.109, 3.827, 4.508], [-2.556, 3.83, 4.514], [-0.002, 3.833, 4.514], [-2.553, 6.387, 4.515], [-0.003, 1.284, 4.513], [-5.11, 6.39, 4.51], [-2.555, 1.279, 4.518], [-6.387, 3.833, 5.403], [1.275, 3.838, 5.41], [-3.829, 6.387, 5.406], [-1.281, 3.828, 5.42], [-3.833, 3.822, 5.416], [-1.279, 1.286, 5.424], [-3.832, 1.284, 5.421], [-6.376, 2.565, 6.306], [1.265, 2.549, 6.309], [1.282, 5.11, 6.305], [-3.831, 5.11, 6.298], [-1.276, 5.11, 6.326], [-1.281, 2.57, 6.331], [-3.838, 2.54, 6.332], [-5.15, 5.094, 7.174], [-7.62, 2.576, 7.188], [-2.508, 5.107, 7.235], [-0.036, 5.089, 7.238], [-5.116, 2.557, 7.254], [-2.561, 2.541, 7.26], [-0.009, 2.562, 7.26], [-5.078, 3.837, 8.107], [-2.608, 3.809, 8.13], [-2.63, 6.407, 8.124], [0.068, 3.824, 8.124], [-5.102, 6.414, 8.109], [-0.04, 1.277, 8.123], [-2.514, 1.271, 8.141], [-3.844, 4.256, 8.691], [-1.273, 0.851, 8.721], [-3.846, 5.975, 8.718], [1.295, 4.159, 8.881], [-6.382, 4.147, 9.932], [-1.289, 3.658, 9.984], [-3.814, 1.333, 10.033], [1.697, 4.322, 11.418], [-3.109, 7.51, 12.135], [-3.475, 4.678, 13.088], [-1.885, 2.13, 12.536], [-0.088, 4.448, 13.922], [-1.556, 6.911, 14.943], [-6.62, 4.237, 14.222], [-2.52, 4.073, 16.316], [-4.626, 6.268, 15.567], [-1.223, 1.0, 16.395], [-5.644, 3.616, 17.243], [0.123, 3.512, 17.778], [-1.454, 6.333, 18.404], [-1.148, 1.079, 19.71], [-2.512, 3.878, 19.923], [-4.619, 6.154, 18.921]]}}], "notes_on_the_results": {"notes": ["the search could add or remove atoms at the chemical potentials given, as if from a reservoir, and the interface energy includes what that gained; had the two crystals been their only source, with pure elements left over, the same cells would give 4.77 J/m², or less if those elements reacted in turn", "the learned potential has this contact's own cell up to 4% from r²SCAN's, so its choice of cells, and the strain energy that the interface energy rests on, are less sure"]}, "run_times": ["structure search with the learned potential PET-MAD, 2 runs (154 to 172 atoms): 889 to 1,068 s each on 16 vCPUs (AMD EPYC).", "r²SCAN relaxation in our DFT code, 2 runs (154 to 172 atoms): 335 to 606 s each on 16 vCPUs (AMD EPYC).", "r²SCAN single point in our DFT code (172 atoms): 475 s on 16 vCPUs (Intel Xeon).", "r²SCAN single point in our DFT code (154 atoms): 122 s on 16 vCPUs (AMD EPYC)."]}